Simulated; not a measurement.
{"material": "A free film of polar orthorhombic (Pmn2₁) HfO2 with (110) faces, 5 layers of cations thick, at its crystal's own lattice, with 2 × (O replaced by 2 F) on each face of the cell", "series": ["A free film of polar orthorhombic (Pmn2₁) HfO2 with (110) faces, 5 layers of cations thick, at its crystal's own lattice, with both faces ended alike. What changes is the ending.", "A free film of HfO2 with faces that come from the fluorite cube's {111}, 5 layers of cations thick, at its crystal's own lattice, with 2 × (O replaced by 2 F) on each face of the cell. What changes is the phase and its face."], "method": "Plane-wave PAW DFT in VASP 6.6.1, with static nuclei and a 600 eV cutoff, on a neutral periodic film of Hf20O36F8 with 14 Å of vacuum and a dipole correction. It was cut from the crystal's r²SCAN+rVV10 structure (indexed on a cell of 3.406, 5.131 and 3.787 Å at 90.0°, 90.0° and 90.0°), with a face of 7.230 × 7.230 Å at 63.2°. Energies are on a 1×2 k-mesh that is shifted off Γ. Levels are on a 2×2 one with Γ, which can miss a band's edge, and so are HSE06's energies, as differences from r²SCAN+rVV10's. One-shot HSE06 is HSE06's energy and levels on r²SCAN+rVV10's orbitals, without self-consistency. There is no vibrational energy, substrate or electrode. The learned potential PET-MAD, with an electrostatic term of ours, relaxed 519 arrangements of a face on 1 cut of the crystal, with the inside held, and then 27 whole films. With its steps, r²SCAN+rVV10 relaxed 1 structure. No larger cell was searched, and no other phase unless the film fell into it. Every atom was free, with no symmetry. The other functionals' values are single points on that structure and on its crystal's. By our own marks, a film keeps its phase if at most a twentieth of its middle layers' bonds break, as few are new, and as vectors they lie within 0.35 Å of the crystal's on average. A bond that moves by over 1.2 Å counts as broken.", "known_errors": ["We have no measured energy for this sort of ending.", "The crystals' ionisation energies in HSE06, one-shot or self-consistent, against 9 from photoemission on oxides and GaN: 7% off on average (our mark is 10%), and 3 are too large in size; the changes between them are 71% off (mark 50%), and 24 of 27 go the right way. This missed our marks.", "A search with twice the effort, from another seed, found a lower form, by over 0.02 J/m², in 3 of 34 films with an ending or moved ions that keep their phase. The largest gain was 0.09 J/m², or 8% of their mean surface energy.", "The records give the forms so found, but a film with no such start may have missed as much.", "In PBEsol, Quantum ESPRESSO's energies for each area differ from VASP's by 1.1% on average, in 82 of our bare films.", "On average over the 348 of our bare HfO2 films that had both, one-shot HSE06 differs from self-consistent HSE06 by 0.3% in the energy for each area, +0.05 eV (+0.6%) in the ionisation energy and +0.13 eV (+2.5%) in the gap.", "Another code, our DFT code, with its own PAW files, puts the polar, antipolar and tetragonal crystals' r²SCAN+rVV10 energies over the monoclinic's within 2.1 meV per cation of VASP's, and within 3.5%."], "thickness_at_the_crystal's_density_nm": 1.42, "r²SCAN+rVV10_phase": "Of the 56 bonds that its middle has as cut, it has broken 0, and it has made 0 new. As vectors they lie 0.04 Å from the crystal's. The coordination there is 6.7. So it keeps its phase.", "energies": {"about": "The film's energy over that of its crystal and the gases, for the area of its two faces, so it's their mean. The cell takes up 8 HF and gives off 4 H2O, as free molecules at 0 K.", "surface_energy_J_per_m2": {"r²SCAN+rVV10": -0.022, "r²SCAN": -0.227, "PBEsol": -0.144, "LDA": -0.088, "one-shot HSE06": -0.228}, "the_compound's_usual_phase": "monoclinic (P2₁/c)", "the_film's_energy_over_that_phase's_crystal_and_the_gases_meV_per_cation": {"r²SCAN+rVV10": 103.6, "r²SCAN": 58.9, "PBEsol": 73.2, "LDA": 75.4, "one-shot HSE06": 69.8}, "its_own_crystal's_part_of_that_meV_per_cation": {"r²SCAN+rVV10": 109.9, "r²SCAN": 125.0, "PBEsol": 115.1, "LDA": 101.0, "one-shot HSE06": 136.2}, "coverage": "4.29 × (O replaced by 2 F) per nm²", "energy_of_the_change_from_the_bare_film_eV": {"for": "each (O replaced by 2 F)", "r²SCAN+rVV10": -2.447, "r²SCAN": -2.388, "PBEsol": -2.155, "LDA": -2.426, "one-shot HSE06": -2.211, "methods_agree_on_the_sign": "yes"}}, "r²SCAN+rVV10_stress": {"about": "The film's stress beyond its crystal's, as the mean of its two faces. It's positive where a face would shrink, and x is along the cell's first axis.", "surface_stress_N_per_m": {"xx": 1.54, "yy": 2.08, "xy": -0.53}}, "r²SCAN+rVV10_polarisation": {"cations'_mean_shift_against_the_anions_along_x_y_and_the_normal_A": {"in_the_crystal": [0.164, -0.267, 0.0], "in_the_film's_middle": [0.158, -0.256, 0.0]}, "about_that_shift": "The film's is the crystal's, plus the mean change in each middle cation's offset from the centre of the 8 anions that are its nearest in the unstrained crystal. ", "that_shift_in_the_middle_along_the_crystal's_as_percent_of_it": 96}, "levels_eV": {"the_top's_vacuum_over_the_bottom's": {"r²SCAN+rVV10": 0.0, "r²SCAN": 0.0, "PBEsol": 0.0, "LDA": 0.0}, "about_the_edges": "Against the vacuum beside each face. The film's own edges are its last filled and first empty levels, wherever in the film they lie. The crystal's edges are those of the bulk, placed by the mean potential at the middle layers' cations, so they leave out surface states and confinement.", "the_film's_own_edges": {"r²SCAN+rVV10": {"top": {"ionisation_energy": 8.73, "electron_affinity": 4.25}, "bottom": {"ionisation_energy": 8.73, "electron_affinity": 4.25}, "gap": 4.48}, "one-shot HSE06": {"top": {"ionisation_energy": 9.49, "electron_affinity": 3.76}, "bottom": {"ionisation_energy": 9.49, "electron_affinity": 3.76}, "gap": 5.73}}, "the_crystal's_edges": {"r²SCAN+rVV10": {"top": {"ionisation_energy": 8.66, "electron_affinity": 4.39}, "bottom": {"ionisation_energy": 8.66, "electron_affinity": 4.39}, "gap": 4.27}, "one-shot HSE06": {"top": {"ionisation_energy": 9.41, "electron_affinity": 3.9}, "bottom": {"ionisation_energy": 9.41, "electron_affinity": 3.9}, "gap": 5.51}}, "change_in_the_crystal's_ionisation_energy_from_the_bare_film_as_the_faces'_mean": {"r²SCAN+rVV10": 1.48, "one-shot HSE06": 1.47, "methods_agree_on_the_sign": "yes"}}, "r²SCAN+rVV10_structure": {"about": "Coordinations are Hoppe's effective ones, with their weighted bond lengths. An anion's charge is Bader's, with its hydrogens'. A face's anions are those down to 1.2 Å under its outer layer of cations.", "space_group_within_0.05_A": "P2_1", "its_cut_leaves_two_like_faces": true, "the_crystal": {"coordination": 6.7, "bond_A": 2.128, "bader_charge_e": 2.66, "anions": ["4 O on 3 cations at 2.09 Å, -1.32 e", "4 O on 4 cations at 2.19 Å, -1.34 e"]}, "layers_of_cations_from_the_top": {"coordination": [5.9, 6.6, 6.7, 6.6, 5.9], "bond_A": [2.083, 2.129, 2.128, 2.129, 2.083], "bader_charge_e": [2.69, 2.66, 2.66, 2.66, 2.69]}, "spacings_between_them_A": [2.852, 2.845, 2.845, 2.852], "their_changes_from_the_crystal's_percent": [0.5, 0.3, 0.3, 0.5], "each_face's_anions_and_any_foreign_ones_inside": {"top": ["2 F on 1 cation at 1.90 Å, -0.68 e", "2 F on 2 cations at 2.13 Å, -0.75 e", "4 O on 3 cations at 2.11 Å, -1.31 e", "2 O on 4 cations at 2.19 Å, -1.34 e"], "bottom": ["2 F on 1 cation at 1.90 Å, -0.68 e", "2 F on 2 cations at 2.13 Å, -0.75 e", "4 O on 3 cations at 2.11 Å, -1.31 e", "2 O on 4 cations at 2.19 Å, -1.34 e"]}, "cell_A": [[7.23, 0.0, 0.0], [3.262, 6.452, 0.0], [0.0, 0.0, 29.1]], "fractional_positions": {"F": "0.7183 0.3572 0.7601; 0.2182 0.8572 0.7601; 0.8406 0.9887 0.7262; 0.3406 0.4887 0.7262; 0.9766 0.6242 0.2738; 0.4766 0.1242 0.2738; 0.1081 0.2466 0.2399; 0.6081 0.7466 0.2399", "O": "0.9730 0.4634 0.7108; 0.4730 0.9634 0.7108; 0.1078 0.0953 0.6771; 0.6078 0.5953 0.6771; 0.0793 0.7217 0.6652; 0.5793 0.2217 0.6652; 0.7116 0.8366 0.6280; 0.2116 0.3366 0.6280; 0.3243 0.8097 0.6161; 0.8243 0.3097 0.6161; 0.4586 0.4462 0.5786; 0.9586 0.9462 0.5786; 0.4301 0.0616 0.5670; 0.9301 0.5616 0.5670; 0.0566 0.1872 0.5307; 0.5566 0.6873 0.5307; 0.6718 0.1579 0.5192; 0.1718 0.6579 0.5192; 0.3071 0.2932 0.4808; 0.8071 0.7932 0.4808; 0.7778 0.4084 0.4693; 0.2778 0.9084 0.4693; 0.4035 0.5349 0.4330; 0.9035 0.0349 0.4330; 0.0190 0.5064 0.4215; 0.5189 0.0064 0.4215; 0.6554 0.6406 0.3839; 0.1554 0.1406 0.3839; 0.6285 0.2534 0.3720; 0.1285 0.7534 0.3720; 0.7435 0.8856 0.3348; 0.2435 0.3856 0.3348; 0.3699 0.8571 0.3229; 0.8699 0.3571 0.3229; 0.0018 0.9919 0.2892; 0.5018 0.4919 0.2892", "Hf": "0.3020 0.7890 0.6979; 0.8020 0.2890 0.6979; 0.2880 0.2672 0.6937; 0.7880 0.7672 0.6937; 0.1393 0.1166 0.5981; 0.6393 0.6166 0.5981; 0.6489 0.1331 0.5974; 0.1489 0.6331 0.5974; 0.4878 0.4669 0.5007; 0.9878 0.9669 0.5007; 0.9981 0.4773 0.4994; 0.4981 0.9773 0.4994; 0.8321 0.8160 0.4026; 0.3321 0.3160 0.4026; 0.3485 0.8257 0.4019; 0.8485 0.3258 0.4019; 0.6980 0.1770 0.3063; 0.1980 0.6770 0.3063; 0.1762 0.1629 0.3021; 0.6762 0.6629 0.3021"}}, "run_times": ["a crystal's r²SCAN+rVV10 relaxation in VASP, with steps from PET-MAD (12 atoms): 437 s on 8 vCPUs (AMD EPYC).", "a search of the faces with the learned potential PET-MAD, 5 runs (60 to 64 atoms): 151 to 308 s each on 16 vCPUs (AMD EPYC, Intel Xeon).", "a film's r²SCAN+rVV10 relaxation in VASP, with steps from PET-MAD, 4 runs (60 to 64 atoms): 568 to 674 s each on 16 vCPUs (AMD EPYC).", "relaxations with the learned potential PET-MAD, 2 runs (60 to 64 atoms): 41 to 50 s each on 8 vCPUs (AMD EPYC, Intel Xeon).", "a film's single points in VASP, in r²SCAN+rVV10, r²SCAN, PBEsol and the LDA, with Bader's charges by critic2, 2 runs (60 to 64 atoms): 780 to 1,221 s each on 16 vCPUs (AMD EPYC, Intel Xeon).", "a film's one-shot HSE06 single point in VASP, after one in r²SCAN+rVV10, 2 runs (60 to 64 atoms): 1,315 to 1,463 s each on 16 vCPUs (AMD EPYC, Intel Xeon).", "a crystal's single points in VASP, in r²SCAN+rVV10, r²SCAN, PBEsol and the LDA, with Bader's charges by critic2, 2 runs (12 atoms): 237 to 302 s each on 8 vCPUs (AMD EPYC).", "a crystal's one-shot HSE06 single point in VASP, after one in r²SCAN+rVV10, 3 runs (12 atoms): 135 to 234 s each on 8 vCPUs (AMD EPYC).", "a crystal's r²SCAN+rVV10 relaxation in VASP, with steps from PET-MAD (12 atoms): 473 s on 16 vCPUs (AMD EPYC).", "a crystal's single points in VASP, in r²SCAN+rVV10, r²SCAN, PBEsol and the LDA, with Bader's charges by critic2 (12 atoms): 176 s on 16 vCPUs (AMD EPYC).", "a molecule's r²SCAN+rVV10 relaxation in VASP, and its single points in the other functionals, 2 runs (2 to 3 atoms): 457 to 496 s each on 16 vCPUs (AMD EPYC)."]}